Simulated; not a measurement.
{"formula": "La8PdIn2", "space_group": "Immm", "property": "orbital make-up of the electronic states", "method": {"name": "r²SCAN, with Löwdin's projections of the states", "program": "our DFT code", "known_error": "In our tests on 61 crystals, our DFT code and VASP agreed within 0.05 eV on a centre and 1 point on a share nine times in ten, but another choice of orbitals often changes a share by 10 to 60% of itself, and typically moves a centre by 0.1 eV, or by 0.3 for an early metal's d and 0.7 for a metal's p."}, "notes": ["Our DFT code projects the states on free atoms' orbitals, made orthogonal by Löwdin's method, and our own script averages over energy, so counts and shares are approximate.", "A shell's centre is the mean energy of the middle 80% of its filled states, over all its element's atoms, and its marks are the means around their 10% and 90% points. Its count includes its share of the bonds, so a formally empty shell has one too.", "Energies are from the Fermi level, and states are counted down to −12 eV, or −17 for La 5d, In 5s and In 5p. A shell may have gaps between its marks, so its centre is a mean and needn't be a level. Weight in a distant band can pull a mark far out, and the centre too.", "Densities of states are of both spins, and are converged to about 5%, except beside narrow peaks and in dips. Those at the Fermi level are averaged over about 0.1 eV, so beside a steep edge they take in its tail.", "The rest of the states lies in shells that aren't named, such as most elements' outer s, or in no orbital, as between the atoms. Most metals' empty p shells aren't projected on, so their neighbours' counts and shares take in part of that weight.", "The d shell of La is wide enough to take in part of the neighbours' states, so its weight in the filled states and at the Fermi level can be too high.", "The f shell of La is empty in the free atom, so its count is mixed in from other states, and its weight in the filled states and at the Fermi level depends much on the projection.", "These states are calculated without spin–orbit coupling, which would split In 5p."], "values": {"filled_shells": {"La 5d": {"electrons_per_atom": 2.3, "centre_eV": -1.2, "lower_mark_eV": -3.7, "upper_mark_eV": -0.2}, "La 4f": {"electrons_per_atom": 0.1, "centre_eV": -0.92, "lower_mark_eV": -3.3, "upper_mark_eV": -0.1}, "Pd 4d": {"electrons_per_atom": 9.1, "centre_eV": -3.58, "lower_mark_eV": -3.8, "upper_mark_eV": -3.2}, "In 5s": {"electrons_per_atom": 1.1, "centre_eV": -5.34, "lower_mark_eV": -5.6, "upper_mark_eV": -4.8}, "In 5p": {"electrons_per_atom": 2.1, "centre_eV": -1.41, "lower_mark_eV": -2.0, "upper_mark_eV": -0.6}}, "states_at_the_fermi_level_per_eV_per_atom": 1.09, "mean_states_per_eV_per_atom_in_ranges_from_the_fermi_level": {"−1.5 to 0 eV": 1.06, "−0.3 to 0 eV": 1.13, "0 to 0.3 eV": 1.16, "0 to 1.5 eV": 1.49}, "shares_at_the_fermi_level_percent": {"La 5d": 78, "La 4f": 8, "In 5p": 3, "Pd 4d": 2, "the rest": 9}, "states_at_the_fermi_level_per_eV_per_atom_of_its_element": {"La 5d": 1.17, "La 4f": 0.12, "Pd 4d": 0.2, "In 5s": 0.026, "In 5p": 0.19}}, "structure": {"cell": {"a": 5.655, "b": 7.284, "c": 17.119}, "sites": [["La", "4g", 0, 0.2497, 0], ["La", "4i", 0, 0, 0.204], ["La", "8l", 0, 0.236, 0.3698], ["Pd", "2b", 0, 0.5, 0.5], ["In", "4j", 0.5, 0, 0.316]], "relaxed_in": "r²SCAN", "starting_structure": "a calculated one from the Alexandria database"}, "ground_state": {"method": "r²SCAN", "program": "our DFT code", "energy_above_hull_meV_per_atom": 58, "magnetic_order": "none"}, "notes_on_the_results": {"notes": ["Within 1.5 eV of the Fermi level the density of states, per eV and atom and averaged over about 0.1 eV, is highest (2.61) at the upper end of that range. Within 1.5 eV of the Fermi level it is lowest (0.72) at −0.60 eV."]}, "run_times": {"this_property": ["Our DFT code, r²SCAN single point with density of states (11 atoms, 7×7×7 k-mesh, 12×12×12 k-mesh for the density of states): 56 s on 16 vCPUs (AMD EPYC)."]}}